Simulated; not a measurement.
{"formula": "Hf3Ti3Al2", "space_group": "Pmmm", "property": "Bader charges", "method": {"name": "r²SCAN, with Bader's analysis of the density", "program": "our DFT code", "known_error": "In our tests on over 100 crystals, our DFT code's and VASP's mean charges of an element differed by 0.01 e in the median, and by about 0.3 e at most, in perchlorates, where our DFT code's match a calculation with all the electrons."}, "notes": ["Sites are numbered by element in the order of the structure's list, and are given only where an element's atoms differ by 0.05 e or more.", "A Bader charge is not an oxidation state: in a salt it's usually smaller, and in an alloy it also counts how the atoms share the space.", "Our own script averages the atoms' charges, and gives any maximum of the density on a bond between two like atoms of a non-metal or metalloid to those atoms.", "Electrons between the atoms, as in an electride, count as an atom's unless the density has a maximum there.", "The values leave out spin–orbit coupling."], "caution": "The crystal's structure or ground state is in some doubt; see the notes after the results.", "values": {"mean_charges_e": {"Hf": 0.16, "Ti": 0.57, "Al": -1.1}, "charges_of_unlike_sites_e": {"Hf1": 0.24, "Hf2": 0.07, "Hf3": 0.17}, "mean_basin_volumes_Å3": {"Hf": 20.2, "Ti": 14.5, "Al": 21.9}}, "structure": {"cell": {"a": 4.22, "b": 4.204, "c": 8.316}, "sites": [["Hf", "1a", 0, 0, 0], ["Hf", "1c", 0, 0, 0.5], ["Hf", "1f", 0.5, 0.5, 0], ["Ti", "1h", 0.5, 0.5, 0.5], ["Ti", "2r", 0, 0.5, 0.2554], ["Al", "2s", 0.5, 0, 0.2543]], "relaxed_in": "r²SCAN", "starting_structure": "a calculated one from the Alexandria database"}, "ground_state": {"method": "r²SCAN", "program": "our DFT code", "energy_above_hull_meV_per_atom": 40, "magnetic_order": "antiferromagnetic"}, "notes_on_the_results": {"notes": ["The remaining notes are on the crystal's structure and ground state.", "Only some starts reach its moments, and DFT often gives such a metal moments that the real one lacks, so this one's may not be real."]}, "run_times": {"this_property": ["Our DFT code, r²SCAN single point with Bader charges (16 atoms, 300 k-points, spin-polarised): 97 s on 16 vCPUs (Intel Xeon)."]}}